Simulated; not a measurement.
{"material": "amorphous Zr₀.₇Sc₀.₃O₁.₈₅ on 4H-SiC", "family": "amorphous insulators on GaN and silicon carbide", "design": {"channel": "4H-SiC", "host": "Zr", "guest": "Sc", "share": 0.3, "nitrogen": 0}, "what": "one periodic stack of amorphous Zr₀.₇Sc₀.₃O₁.₈₅ and 4H-SiC(0001), with two interfaces", "formula": "Sc10Zr23C120H24O73Si120", "method": "Quenched from the melt with the learned potential PET-MAD, and partly relaxed in r²SCAN with the channel's inner planes held. The barriers use this stack's line-up, HSE06 edges for the channel, and dielectric-dependent PBE0 edges for the vibrating glass. The channel is two mirrored halves, whose backs are capped with hydrogen and face each other across a gap.", "check_against_measurements": {"summary": "Barriers for holes were compared with 18 photoemission values from three groups, mostly of simple oxides on GaN. A change of insulator within one group's values was 0.63 eV off, against 1.03 eV for predicting no change, but among the metal oxides alone it was hardly better than predicting no change. Barriers for electrons failed the same check (1.6 eV off, no better than no change), and oxynitrides, the interface's own dipole and the other properties are unchecked.", "properties": {"barrier for holes": {"bar": "missed, with an error in a change of 0.63 eV, where 0.5 was allowed and predicting no change gives 1.03", "least_change_taken_as_resolved": "0.65 eV"}}, "failed": {"barrier for electrons": "an error in a change of 1.63 eV, against a bar of 0.50 and 1.60 for predicting no change"}}, "known_limit": "Against 12 measured cases on GaN and SiC, ten of this method's conduction edges were within about 0.8 eV, as often high as low. MgO's was about 3 eV too low, and that of an oxide of Al and Ti 1.5 eV too high. So a change in the barrier for electrons between insulators was no better than predicting none.", "caveats": ["By our own rule, a cell is partly crystallised if its cations' strongest Bragg peak is over half a perfect crystal's. Glassy ones have 0.15 to 0.4 of it, and some lie between.", "The hybrid's gaps of these glasses can miss those of real films by about 2 eV either way. Silica's is 9.9 eV against a measured 8.9 (Afanas'ev and Stesmans, 2000), and MgO's barriers on GaN are 2.3 eV for holes and 0.1 for electrons, against a measured 1.2 and 2.8 (Supardan and colleagues, 2019)."], "quench_ps": 13.8, "partly_crystallised": false, "strongest_bragg_peak_of_the_cations": 0.291, "barriers_ev": {"electrons": 0.31, "holes": 2.238}, "r2scan_gap_at_one_k_point_ev": 2.65, "largest_force_left_ev_angstrom": 0.062, "structure_from_learned_potential": {"lattice_angstrom": [[9.228, 5.328, 0.0], [-9.228, 5.328, 0.0], [0.0, 0.0, 44.064]], "sites_fractional": [["Si", 0.0007, 0.5018, 0.6225], ["Si", 0.169, 0.8397, 0.6223], ["Si", 0.0007, 0.0022, 0.6233], ["Si", 0.1678, 0.3378, 0.6244], ["Si", 0.3313, 0.6691, 0.6229], ["Si", 0.3354, 0.1701, 0.6214], ["Si", 0.5028, 0.5023, 0.622], ["Si", 0.669, 0.8349, 0.6207], ["Si", 0.5026, 0.0011, 0.6223], ["Si", 0.6691, 0.3373, 0.6215], ["Si", 0.8351, 0.667, 0.6227], ["Si", 0.8329, 0.1669, 0.6224], ["C", 0.1661, 0.6697, 0.6082], ["C", 0.3369, 0.0034, 0.6077], ["C", 0.1676, 0.1704, 0.6088], ["C", 0.3347, 0.503, 0.609], ["C", 0.5001, 0.8335, 0.608], ["C", 0.5016, 0.336, 0.6074], ["C", 0.6692, 0.668, 0.6078], ["C", 0.835, 0.0019, 0.6076], ["C", 0.6672, 0.1688, 0.6081], ["C", 0.8358, 0.5022, 0.6078], ["C", 0.0002, 0.8349, 0.6084], ["C", 0.0008, 0.3349, 0.6088], ["Si", 0.1663, 0.6671, 0.5651], ["Si", 0.334, 0.0006, 0.5649], ["Si", 0.1665, 0.1676, 0.5654], ["Si", 0.3333, 0.5003, 0.5655], ["Si", 0.4996, 0.8331, 0.5649], ["Si", 0.5001, 0.3337, 0.5647], ["Si", 0.6672, 0.6668, 0.5648], ["Si", 0.834, 0.0005, 0.5649], ["Si", 0.6665, 0.1669, 0.565], ["Si", 0.8341, 0.5006, 0.5649], ["Si", 0.9998, 0.8335, 0.5653], ["Si", 0.0002, 0.3335, 0.5654], ["C", 0.1667, 0.5, 0.5506], ["C", 0.3333, 0.8333, 0.5506], ["C", 0.1667, 1.0, 0.5506], ["C", 0.3333, 0.3333, 0.5506], ["C", 0.5, 0.6667, 0.5506], ["C", 0.5, 0.1667, 0.5506], ["C", 0.6667, 0.5, 0.5506], ["C", 0.8333, 0.8333, 0.5506], ["C", 0.6667, 1.0, 0.5506], ["C", 0.8333, 0.3333, 0.5506], ["C", 0.0, 0.6667, 0.5506], ["C", 0.0, 0.1667, 0.5506], ["Si", 0.1667, 0.5, 0.5076], ["Si", 0.3333, 0.8333, 0.5076], ["Si", 0.1667, 1.0, 0.5076], ["Si", 0.3333, 0.3333, 0.5076], ["Si", 0.5, 0.6667, 0.5076], ["Si", 0.5, 0.1667, 0.5076], ["Si", 0.6667, 0.5, 0.5076], ["Si", 0.8333, 0.8333, 0.5076], ["Si", 0.6667, 1.0, 0.5076], ["Si", 0.8333, 0.3333, 0.5076], ["Si", 0.0, 0.6667, 0.5076], ["Si", 0.0, 0.1667, 0.5076], ["C", 0.1667, 0.6667, 0.4933], ["C", 0.3333, 0.0, 0.4933], ["C", 0.1667, 0.1667, 0.4933], ["C", 0.3333, 0.5, 0.4933], ["C", 0.5, 0.8333, 0.4933], ["C", 0.5, 0.3333, 0.4933], ["C", 0.6667, 0.6667, 0.4933], ["C", 0.8333, 0.0, 0.4933], ["C", 0.6667, 0.1667, 0.4933], ["C", 0.8333, 0.5, 0.4933], ["C", 0.0, 0.8333, 0.4933], ["C", 0.0, 0.3333, 0.4933], ["Si", 0.1667, 0.6667, 0.4505], ["Si", 0.3333, 0.0, 0.4505], ["Si", 0.1667, 0.1667, 0.4505], ["Si", 0.3333, 0.5, 0.4505], ["Si", 0.5, 0.8333, 0.4505], ["Si", 0.5, 0.3333, 0.4505], ["Si", 0.6667, 0.6667, 0.4505], ["Si", 0.8333, 0.0, 0.4505], ["Si", 0.6667, 0.1667, 0.4505], ["Si", 0.8333, 0.5, 0.4505], ["Si", 0.0, 0.8333, 0.4505], ["Si", 0.0, 0.3333, 0.4505], ["C", 1.0, 0.5, 0.4363], ["C", 0.1667, 0.8333, 0.4363], ["C", 0.0, 0.0, 0.4363], ["C", 0.1667, 0.3333, 0.4363], ["C", 0.3333, 0.6667, 0.4363], ["C", 0.3333, 0.1667, 0.4363], ["C", 0.5, 0.5, 0.4363], ["C", 0.6667, 0.8333, 0.4363], ["C", 0.5, 1.0, 0.4363], ["C", 0.6667, 0.3333, 0.4363], ["C", 0.8333, 0.6667, 0.4363], ["C", 0.8333, 0.1667, 0.4363], ["Si", 1.0, 0.5, 0.3934], ["Si", 0.1667, 0.8333, 0.3934], ["Si", 0.0, 0.0, 0.3934], ["Si", 0.1667, 0.3333, 0.3934], ["Si", 0.3333, 0.6667, 0.3934], ["Si", 0.3333, 0.1667, 0.3934], ["Si", 0.5, 0.5, 0.3934], ["Si", 0.6667, 0.8333, 0.3934], ["Si", 0.5, 1.0, 0.3934], ["Si", 0.6667, 0.3333, 0.3934], ["Si", 0.8333, 0.6667, 0.3934], ["Si", 0.8333, 0.1667, 0.3934], ["C", 0.1667, 0.6667, 0.379], ["C", 0.3333, 0.0, 0.379], ["C", 0.1667, 0.1667, 0.379], ["C", 0.3333, 0.5, 0.379], ["C", 0.5, 0.8333, 0.379], ["C", 0.5, 0.3333, 0.379], ["C", 0.6667, 0.6667, 0.379], ["C", 0.8333, 0.0, 0.379], ["C", 0.6667, 0.1667, 0.379], ["C", 0.8333, 0.5, 0.379], ["C", 0.0, 0.8333, 0.379], ["C", 0.0, 0.3333, 0.379], ["H", 0.1667, 0.6667, 0.3548], ["H", 0.3333, 0.0, 0.3548], ["H", 0.1667, 0.1667, 0.3548], ["H", 0.3333, 0.5, 0.3548], ["H", 0.5, 0.8333, 0.3548], ["H", 0.5, 0.3333, 0.3548], ["H", 0.6667, 0.6667, 0.3548], ["H", 0.8333, 0.0, 0.3548], ["H", 0.6667, 0.1667, 0.3548], ["H", 0.8333, 0.5, 0.3548], ["H", 0.0, 0.8333, 0.3548], ["H", 0.0, 0.3333, 0.3548], ["Si", 0.9978, 0.503, 0.0015], ["Si", 0.1693, 0.8363, 0.9995], ["Si", 0.9982, 0.0008, 0.9988], ["Si", 0.1658, 0.3381, 0.0002], ["Si", 0.3314, 0.6688, 0.9998], ["Si", 0.3327, 0.1703, 0.9996], ["Si", 0.5006, 0.5027, 0.9994], ["Si", 0.6675, 0.8342, 0.0001], ["Si", 0.5035, 0.0065, 1.0], ["Si", 0.6663, 0.337, 0.9991], ["Si", 0.8335, 0.6695, 0.9998], ["Si", 0.8325, 0.1675, 0.9996], ["C", 0.1671, 0.6697, 0.0146], ["C", 0.3353, 0.0042, 0.0137], ["C", 0.1657, 0.1695, 0.0134], ["C", 0.3342, 0.5035, 0.0138], ["C", 0.4997, 0.8361, 0.0133], ["C", 0.4994, 0.3356, 0.0138], ["C", 0.666, 0.6679, 0.0142], ["C", 0.8331, 0.0014, 0.0142], ["C", 0.668, 0.1712, 0.0138], ["C", 0.8308, 0.5018, 0.0144], ["C", 0.0018, 0.8357, 0.0136], ["C", 0.9985, 0.3344, 0.0142], ["Si", 0.1669, 0.6675, 0.0573], ["Si", 0.3337, 0.0009, 0.0569], ["Si", 0.1664, 0.1671, 0.0567], ["Si", 0.3337, 0.5007, 0.057], ["Si", 0.4999, 0.8338, 0.0568], ["Si", 0.5, 0.3337, 0.0569], ["Si", 0.6665, 0.6667, 0.057], ["Si", 0.8335, 0.0002, 0.057], ["Si", 0.6669, 0.1676, 0.057], ["Si", 0.8325, 0.5001, 0.0571], ["Si", 0.0004, 0.8337, 0.0567], ["Si", 0.9996, 0.333, 0.0571], ["C", 0.1667, 0.5, 0.0713], ["C", 0.3333, 0.8333, 0.0713], ["C", 0.1667, 1.0, 0.0713], ["C", 0.3333, 0.3333, 0.0713], ["C", 0.5, 0.6667, 0.0713], ["C", 0.5, 0.1667, 0.0713], ["C", 0.6667, 0.5, 0.0713], ["C", 0.8333, 0.8333, 0.0713], ["C", 0.6667, 1.0, 0.0713], ["C", 0.8333, 0.3333, 0.0713], ["C", 0.0, 0.6667, 0.0713], ["C", 0.0, 0.1667, 0.0713], ["Si", 0.1667, 0.5, 0.1143], ["Si", 0.3333, 0.8333, 0.1143], ["Si", 0.1667, 1.0, 0.1143], ["Si", 0.3333, 0.3333, 0.1143], ["Si", 0.5, 0.6667, 0.1143], ["Si", 0.5, 0.1667, 0.1143], ["Si", 0.6667, 0.5, 0.1143], ["Si", 0.8333, 0.8333, 0.1143], ["Si", 0.6667, 1.0, 0.1143], ["Si", 0.8333, 0.3333, 0.1143], ["Si", 0.0, 0.6667, 0.1143], ["Si", 0.0, 0.1667, 0.1143], ["C", 0.1667, 0.6667, 0.1286], ["C", 0.3333, 0.0, 0.1286], ["C", 0.1667, 0.1667, 0.1286], ["C", 0.3333, 0.5, 0.1286], ["C", 0.5, 0.8333, 0.1286], ["C", 0.5, 0.3333, 0.1286], ["C", 0.6667, 0.6667, 0.1286], ["C", 0.8333, 0.0, 0.1286], ["C", 0.6667, 0.1667, 0.1286], ["C", 0.8333, 0.5, 0.1286], ["C", 0.0, 0.8333, 0.1286], ["C", 0.0, 0.3333, 0.1286], ["Si", 0.1667, 0.6667, 0.1714], ["Si", 0.3333, 0.0, 0.1714], ["Si", 0.1667, 0.1667, 0.1714], ["Si", 0.3333, 0.5, 0.1714], ["Si", 0.5, 0.8333, 0.1714], ["Si", 0.5, 0.3333, 0.1714], ["Si", 0.6667, 0.6667, 0.1714], ["Si", 0.8333, 0.0, 0.1714], ["Si", 0.6667, 0.1667, 0.1714], ["Si", 0.8333, 0.5, 0.1714], ["Si", 0.0, 0.8333, 0.1714], ["Si", 0.0, 0.3333, 0.1714], ["C", 1.0, 0.5, 0.1856], ["C", 0.1667, 0.8333, 0.1856], ["C", 0.0, 0.0, 0.1856], ["C", 0.1667, 0.3333, 0.1856], ["C", 0.3333, 0.6667, 0.1856], ["C", 0.3333, 0.1667, 0.1856], ["C", 0.5, 0.5, 0.1856], ["C", 0.6667, 0.8333, 0.1856], ["C", 0.5, 1.0, 0.1856], ["C", 0.6667, 0.3333, 0.1856], ["C", 0.8333, 0.6667, 0.1856], ["C", 0.8333, 0.1667, 0.1856], ["Si", 1.0, 0.5, 0.2286], ["Si", 0.1667, 0.8333, 0.2286], ["Si", 0.0, 0.0, 0.2286], ["Si", 0.1667, 0.3333, 0.2286], ["Si", 0.3333, 0.6667, 0.2286], ["Si", 0.3333, 0.1667, 0.2286], ["Si", 0.5, 0.5, 0.2286], ["Si", 0.6667, 0.8333, 0.2286], ["Si", 0.5, 1.0, 0.2286], ["Si", 0.6667, 0.3333, 0.2286], ["Si", 0.8333, 0.6667, 0.2286], ["Si", 0.8333, 0.1667, 0.2286], ["C", 0.1667, 0.6667, 0.2429], ["C", 0.3333, 0.0, 0.2429], ["C", 0.1667, 0.1667, 0.2429], ["C", 0.3333, 0.5, 0.2429], ["C", 0.5, 0.8333, 0.2429], ["C", 0.5, 0.3333, 0.2429], ["C", 0.6667, 0.6667, 0.2429], ["C", 0.8333, 0.0, 0.2429], ["C", 0.6667, 0.1667, 0.2429], ["C", 0.8333, 0.5, 0.2429], ["C", 0.0, 0.8333, 0.2429], ["C", 0.0, 0.3333, 0.2429], ["H", 0.1667, 0.6667, 0.2672], ["H", 0.3333, 0.0, 0.2672], ["H", 0.1667, 0.1667, 0.2672], ["H", 0.3333, 0.5, 0.2672], ["H", 0.5, 0.8333, 0.2672], ["H", 0.5, 0.3333, 0.2672], ["H", 0.6667, 0.6667, 0.2672], ["H", 0.8333, 0.0, 0.2672], ["H", 0.6667, 0.1667, 0.2672], ["H", 0.8333, 0.5, 0.2672], ["H", 0.0, 0.8333, 0.2672], ["H", 0.0, 0.3333, 0.2672], ["O", 0.9971, 0.9973, 0.962], ["O", 0.0439, 0.8575, 0.8971], ["Zr", 0.8375, 0.3827, 0.8743], ["O", 0.6762, 0.3206, 0.7149], ["O", 0.4737, 0.4113, 0.7755], ["O", 0.9765, 0.5997, 0.8488], ["Zr", 0.8939, 0.2464, 0.8131], ["O", 0.3449, 0.0117, 0.9153], ["Zr", 0.1197, 0.4946, 0.9326], ["O", 0.1825, 0.882, 0.7161], ["O", 0.3136, 0.6718, 0.6602], ["O", 0.5516, 0.7931, 0.8407], ["O", 0.534, 0.1963, 0.7733], ["Zr", 0.5099, 0.333, 0.688], ["O", 0.8137, 0.5063, 0.9047], ["O", 0.8159, 0.1219, 0.7223], ["O", 0.1837, 0.8635, 0.6592], ["O", 0.958, 0.3467, 0.9085], ["O", 0.0074, 0.5293, 0.7182], ["O", 0.5037, 0.3503, 0.9127], ["O", 0.3205, 0.6713, 0.9619], ["O", 0.8531, 0.7994, 0.7804], ["O", 0.6574, 0.336, 0.9615], ["Zr", 0.0797, 0.527, 0.762], ["Sc", 0.5548, 0.963, 0.8619], ["O", 0.6114, 0.967, 0.7732], ["O", 0.0687, 0.8771, 0.8358], ["O", 0.1909, 0.6844, 0.9071], ["O", 0.6712, 0.8356, 0.9627], ["O", 0.6776, 0.5199, 0.8402], ["Zr", 0.3567, 0.8418, 0.9327], ["O", 0.8426, 0.6837, 0.7215], ["O", 0.7911, 0.7924, 0.8383], ["Sc", 0.9395, 0.9262, 0.8697], ["O", 0.2039, 0.2431, 0.7818], ["O", 0.328, 0.1728, 0.9617], ["O", 0.9083, 0.0842, 0.7883], ["O", 0.0065, 0.003, 0.66], ["O", 0.303, 0.6881, 0.7162], ["Sc", 0.6803, 0.6814, 0.6874], ["O", 0.9998, 0.5018, 0.6605], ["O", 0.8623, 0.315, 0.7695], ["O", 0.0604, 0.1212, 0.8498], ["O", 0.737, 0.0531, 0.8328], ["Zr", 0.0256, 0.8372, 0.7469], ["Zr", 0.5805, 0.6335, 0.8561], ["Zr", 0.5908, 0.3464, 0.8108], ["Zr", 0.328, 0.4762, 0.793], ["O", 0.7492, 0.5125, 0.785], ["Zr", 0.1433, 0.7799, 0.8691], ["O", 0.8756, 0.0339, 0.8984], ["O", 0.1937, 0.9961, 0.7771], ["O", 0.6725, 0.351, 0.6588], ["Sc", 0.1615, 0.0289, 0.6881], ["O", 0.1742, 0.3586, 0.9626], ["O", 0.1029, 0.4087, 0.797], ["O", 0.8239, 0.665, 0.963], ["O", 0.1693, 0.3577, 0.6615], ["Sc", 0.0599, 0.2481, 0.8855], ["O", 0.6725, 0.8341, 0.6584], ["O", 0.3927, 0.4897, 0.8345], ["O", 0.5179, 0.9788, 0.7182], ["O", 0.3799, 0.2008, 0.8233], ["O", 0.8217, 0.1552, 0.9623], ["Zr", 0.5369, 0.1899, 0.9271], ["O", 0.6563, 0.1899, 0.8919], ["Zr", 0.7185, 0.8958, 0.8021], ["O", 0.3005, 0.6392, 0.7732], ["O", 0.9818, 0.3317, 0.8534], ["Zr", 0.4801, 0.7904, 0.7468], ["Sc", 0.0053, 0.1765, 0.7469], ["O", 0.5633, 0.6939, 0.7781], ["Zr", 0.6832, 0.9949, 0.6879], ["O", 0.4992, 0.4965, 0.9617], ["Sc", 0.6712, 0.6016, 0.7558], ["Zr", 0.7415, 0.993, 0.9329], ["Zr", 0.8832, 0.6717, 0.815], ["Sc", 0.327, 0.8518, 0.6887], ["O", 0.816, 0.1499, 0.6591], ["O", 0.5472, 0.905, 0.9085], ["O", 0.8276, 0.6549, 0.6604], ["Zr", 0.6901, 0.5508, 0.9297], ["O", 0.0441, 0.0284, 0.7282], ["O", 0.6462, 0.6651, 0.8992], ["O", 0.3411, 0.1766, 0.659], ["O", 0.5075, 0.9884, 0.66], ["O", 0.3449, 0.1928, 0.7155], ["Sc", 0.1428, 0.9881, 0.9343], ["Zr", 0.6806, 0.1791, 0.7454], ["O", 0.1353, 0.3853, 0.7314], ["O", 0.0005, 0.5058, 0.9649], ["Zr", 0.322, 0.3401, 0.932], ["O", 0.5664, 0.5055, 0.7151], ["O", 0.1889, 0.8486, 0.9622], ["Zr", 0.1723, 0.0867, 0.817], ["O", 0.6326, 0.8028, 0.7166], ["O", 0.2452, 0.4365, 0.9048], ["O", 0.5124, 0.0152, 0.9618], ["O", 0.0339, 0.6818, 0.7778], ["Sc", 0.8512, 0.5107, 0.6915], ["O", 0.1733, 0.1643, 0.9107], ["Zr", 0.1595, 0.4997, 0.6914], ["O", 0.3455, 0.8894, 0.8567], ["O", 0.5165, 0.5025, 0.6595], ["O", 0.74, 0.305, 0.8301], ["Zr", 0.3484, 0.1931, 0.76]]}, "structure_after_r2scan": {"lattice_angstrom": [[9.228, 5.328, 0.0], [-9.228, 5.328, 0.0], [0.0, 0.0, 44.064]], "sites_fractional": [["Si", 0.9988, 0.4972, 0.6224], ["Si", 0.1672, 0.8351, 0.6221], ["Si", 0.9994, 0.9981, 0.623], ["Si", 0.1657, 0.3327, 0.6237], ["Si", 0.3287, 0.6638, 0.6226], ["Si", 0.3324, 0.1651, 0.6213], ["Si", 0.4999, 0.4969, 0.622], ["Si", 0.6673, 0.8296, 0.6206], ["Si", 0.5001, 0.996, 0.6224], ["Si", 0.6663, 0.3326, 0.6218], ["Si", 0.8332, 0.6626, 0.6229], ["Si", 0.8302, 0.1615, 0.6226], ["C", 0.1641, 0.6656, 0.6081], ["C", 0.3351, 0.9994, 0.6078], ["C", 0.1658, 0.1664, 0.6085], ["C", 0.3329, 0.4988, 0.6088], ["C", 0.4986, 0.8294, 0.6081], ["C", 0.4994, 0.3313, 0.6075], ["C", 0.667, 0.6632, 0.6078], ["C", 0.8333, 0.9978, 0.6077], ["C", 0.6651, 0.1648, 0.6084], ["C", 0.8335, 0.4977, 0.608], ["C", 0.9986, 0.8309, 0.6085], ["C", 0.9983, 0.3302, 0.6088], ["Si", 0.1658, 0.6664, 0.5651], ["Si", 0.3339, 1.0, 0.5649], ["Si", 0.1663, 0.1669, 0.5653], ["Si", 0.3332, 0.4997, 0.5654], ["Si", 0.4993, 0.8324, 0.565], ["Si", 0.4998, 0.3328, 0.5648], ["Si", 0.6669, 0.666, 0.5649], ["Si", 0.8338, 0.9998, 0.5649], ["Si", 0.6661, 0.1663, 0.5651], ["Si", 0.8336, 0.4998, 0.565], ["Si", 0.9994, 0.8326, 0.5653], ["Si", 0.9996, 0.3325, 0.5654], ["C", 0.1667, 0.5, 0.5506], ["C", 0.3333, 0.8333, 0.5506], ["C", 0.1667, 1.0, 0.5506], ["C", 0.3333, 0.3333, 0.5506], ["C", 0.5, 0.6667, 0.5506], ["C", 0.5, 0.1667, 0.5506], ["C", 0.6667, 0.5, 0.5506], ["C", 0.8333, 0.8333, 0.5506], ["C", 0.6667, 1.0, 0.5506], ["C", 0.8333, 0.3333, 0.5506], ["C", 0.0, 0.6667, 0.5506], ["C", 0.0, 0.1667, 0.5506], ["Si", 0.1667, 0.5, 0.5076], ["Si", 0.3333, 0.8333, 0.5076], ["Si", 0.1667, 1.0, 0.5076], ["Si", 0.3333, 0.3333, 0.5076], ["Si", 0.5, 0.6667, 0.5076], ["Si", 0.5, 0.1667, 0.5076], ["Si", 0.6667, 0.5, 0.5076], ["Si", 0.8333, 0.8333, 0.5076], ["Si", 0.6667, 1.0, 0.5076], ["Si", 0.8333, 0.3333, 0.5076], ["Si", 0.0, 0.6667, 0.5076], ["Si", 0.0, 0.1667, 0.5076], ["C", 0.1667, 0.6667, 0.4933], ["C", 0.3333, 0.0, 0.4933], ["C", 0.1667, 0.1667, 0.4933], ["C", 0.3333, 0.5, 0.4933], ["C", 0.5, 0.8333, 0.4933], ["C", 0.5, 0.3333, 0.4933], ["C", 0.6667, 0.6667, 0.4933], ["C", 0.8333, 0.0, 0.4933], ["C", 0.6667, 0.1667, 0.4933], ["C", 0.8333, 0.5, 0.4933], ["C", 0.0, 0.8333, 0.4933], ["C", 0.0, 0.3333, 0.4933], ["Si", 0.1667, 0.6667, 0.4505], ["Si", 0.3333, 0.0, 0.4505], ["Si", 0.1667, 0.1667, 0.4505], ["Si", 0.3333, 0.5, 0.4505], ["Si", 0.5, 0.8333, 0.4505], ["Si", 0.5, 0.3333, 0.4505], ["Si", 0.6667, 0.6667, 0.4505], ["Si", 0.8333, 0.0, 0.4505], ["Si", 0.6667, 0.1667, 0.4505], ["Si", 0.8333, 0.5, 0.4505], ["Si", 0.0, 0.8333, 0.4505], ["Si", 0.0, 0.3333, 0.4505], ["C", 1.0, 0.5, 0.4363], ["C", 0.1667, 0.8333, 0.4363], ["C", 0.0, 0.0, 0.4363], ["C", 0.1667, 0.3333, 0.4363], ["C", 0.3333, 0.6667, 0.4363], ["C", 0.3333, 0.1667, 0.4363], ["C", 0.5, 0.5, 0.4363], ["C", 0.6667, 0.8333, 0.4363], ["C", 0.5, 1.0, 0.4363], ["C", 0.6667, 0.3333, 0.4363], ["C", 0.8333, 0.6667, 0.4363], ["C", 0.8333, 0.1667, 0.4363], ["Si", 1.0, 0.5, 0.3934], ["Si", 0.1667, 0.8333, 0.3934], ["Si", 0.0, 0.0, 0.3934], ["Si", 0.1667, 0.3333, 0.3934], ["Si", 0.3333, 0.6667, 0.3934], ["Si", 0.3333, 0.1667, 0.3934], ["Si", 0.5, 0.5, 0.3934], ["Si", 0.6667, 0.8333, 0.3934], ["Si", 0.5, 1.0, 0.3934], ["Si", 0.6667, 0.3333, 0.3934], ["Si", 0.8333, 0.6667, 0.3934], ["Si", 0.8333, 0.1667, 0.3934], ["C", 0.1667, 0.6667, 0.379], ["C", 0.3333, 0.0, 0.379], ["C", 0.1667, 0.1667, 0.379], ["C", 0.3333, 0.5, 0.379], ["C", 0.5, 0.8333, 0.379], ["C", 0.5, 0.3333, 0.379], ["C", 0.6667, 0.6667, 0.379], ["C", 0.8333, 0.0, 0.379], ["C", 0.6667, 0.1667, 0.379], ["C", 0.8333, 0.5, 0.379], ["C", 0.0, 0.8333, 0.379], ["C", 0.0, 0.3333, 0.379], ["H", 0.1667, 0.6667, 0.3548], ["H", 0.3333, 0.0, 0.3548], ["H", 0.1667, 0.1667, 0.3548], ["H", 0.3333, 0.5, 0.3548], ["H", 0.5, 0.8333, 0.3548], ["H", 0.5, 0.3333, 0.3548], ["H", 0.6667, 0.6667, 0.3548], ["H", 0.8333, 0.0, 0.3548], ["H", 0.6667, 0.1667, 0.3548], ["H", 0.8333, 0.5, 0.3548], ["H", 0.0, 0.8333, 0.3548], ["H", 0.0, 0.3333, 0.3548], ["Si", 0.9978, 0.5013, 0.0012], ["Si", 0.1687, 0.8346, 0.9995], ["Si", 0.0002, 0.0, 0.9991], ["Si", 0.1659, 0.3367, 0.0004], ["Si", 0.3308, 0.6669, 0.9996], ["Si", 0.3336, 0.1691, 0.9996], ["Si", 0.5012, 0.5022, 0.9991], ["Si", 0.6687, 0.8365, 0.9988], ["Si", 0.5032, 0.0039, 0.9997], ["Si", 0.6663, 0.3361, 0.9995], ["Si", 0.8342, 0.6689, 0.9997], ["Si", 0.8334, 0.167, 0.9995], ["C", 0.1667, 0.6681, 0.0144], ["C", 0.3355, 0.0028, 0.0135], ["C", 0.167, 0.1691, 0.0135], ["C", 0.3346, 0.5026, 0.0136], ["C", 0.4998, 0.8347, 0.0129], ["C", 0.4998, 0.3352, 0.0139], ["C", 0.6667, 0.6691, 0.0133], ["C", 0.8342, 0.0011, 0.0139], ["C", 0.6677, 0.1696, 0.0136], ["C", 0.8315, 0.5012, 0.0143], ["C", 0.0018, 0.8341, 0.0137], ["C", 0.999, 0.3338, 0.0142], ["Si", 0.1667, 0.6671, 0.0571], ["Si", 0.3338, 0.0006, 0.0568], ["Si", 0.1666, 0.167, 0.0567], ["Si", 0.3338, 0.5006, 0.0569], ["Si", 0.4999, 0.8334, 0.0566], ["Si", 0.4998, 0.3336, 0.0569], ["Si", 0.6665, 0.6672, 0.0566], ["Si", 0.8335, 0.9999, 0.0567], ["Si", 0.6667, 0.1672, 0.0568], ["Si", 0.8326, 0.5, 0.0571], ["Si", 0.0002, 0.8331, 0.0567], ["Si", 0.9996, 0.3328, 0.0571], ["C", 0.1667, 0.5, 0.0713], ["C", 0.3333, 0.8333, 0.0713], ["C", 0.1667, 1.0, 0.0713], ["C", 0.3333, 0.3333, 0.0713], ["C", 0.5, 0.6667, 0.0713], ["C", 0.5, 0.1667, 0.0713], ["C", 0.6667, 0.5, 0.0713], ["C", 0.8333, 0.8333, 0.0713], ["C", 0.6667, 1.0, 0.0713], ["C", 0.8333, 0.3333, 0.0713], ["C", 0.0, 0.6667, 0.0713], ["C", 0.0, 0.1667, 0.0713], ["Si", 0.1667, 0.5, 0.1143], ["Si", 0.3333, 0.8333, 0.1143], ["Si", 0.1667, 1.0, 0.1143], ["Si", 0.3333, 0.3333, 0.1143], ["Si", 0.5, 0.6667, 0.1143], ["Si", 0.5, 0.1667, 0.1143], ["Si", 0.6667, 0.5, 0.1143], ["Si", 0.8333, 0.8333, 0.1143], ["Si", 0.6667, 1.0, 0.1143], ["Si", 0.8333, 0.3333, 0.1143], ["Si", 0.0, 0.6667, 0.1143], ["Si", 0.0, 0.1667, 0.1143], ["C", 0.1667, 0.6667, 0.1286], ["C", 0.3333, 0.0, 0.1286], ["C", 0.1667, 0.1667, 0.1286], ["C", 0.3333, 0.5, 0.1286], ["C", 0.5, 0.8333, 0.1286], ["C", 0.5, 0.3333, 0.1286], ["C", 0.6667, 0.6667, 0.1286], ["C", 0.8333, 0.0, 0.1286], ["C", 0.6667, 0.1667, 0.1286], ["C", 0.8333, 0.5, 0.1286], ["C", 0.0, 0.8333, 0.1286], ["C", 0.0, 0.3333, 0.1286], ["Si", 0.1667, 0.6667, 0.1714], ["Si", 0.3333, 0.0, 0.1714], ["Si", 0.1667, 0.1667, 0.1714], ["Si", 0.3333, 0.5, 0.1714], ["Si", 0.5, 0.8333, 0.1714], ["Si", 0.5, 0.3333, 0.1714], ["Si", 0.6667, 0.6667, 0.1714], ["Si", 0.8333, 0.0, 0.1714], ["Si", 0.6667, 0.1667, 0.1714], ["Si", 0.8333, 0.5, 0.1714], ["Si", 0.0, 0.8333, 0.1714], ["Si", 0.0, 0.3333, 0.1714], ["C", 1.0, 0.5, 0.1856], ["C", 0.1667, 0.8333, 0.1856], ["C", 0.0, 0.0, 0.1856], ["C", 0.1667, 0.3333, 0.1856], ["C", 0.3333, 0.6667, 0.1856], ["C", 0.3333, 0.1667, 0.1856], ["C", 0.5, 0.5, 0.1856], ["C", 0.6667, 0.8333, 0.1856], ["C", 0.5, 1.0, 0.1856], ["C", 0.6667, 0.3333, 0.1856], ["C", 0.8333, 0.6667, 0.1856], ["C", 0.8333, 0.1667, 0.1856], ["Si", 1.0, 0.5, 0.2286], ["Si", 0.1667, 0.8333, 0.2286], ["Si", 0.0, 0.0, 0.2286], ["Si", 0.1667, 0.3333, 0.2286], ["Si", 0.3333, 0.6667, 0.2286], ["Si", 0.3333, 0.1667, 0.2286], ["Si", 0.5, 0.5, 0.2286], ["Si", 0.6667, 0.8333, 0.2286], ["Si", 0.5, 1.0, 0.2286], ["Si", 0.6667, 0.3333, 0.2286], ["Si", 0.8333, 0.6667, 0.2286], ["Si", 0.8333, 0.1667, 0.2286], ["C", 0.1667, 0.6667, 0.2429], ["C", 0.3333, 0.0, 0.2429], ["C", 0.1667, 0.1667, 0.2429], ["C", 0.3333, 0.5, 0.2429], ["C", 0.5, 0.8333, 0.2429], ["C", 0.5, 0.3333, 0.2429], ["C", 0.6667, 0.6667, 0.2429], ["C", 0.8333, 0.0, 0.2429], ["C", 0.6667, 0.1667, 0.2429], ["C", 0.8333, 0.5, 0.2429], ["C", 0.0, 0.8333, 0.2429], ["C", 0.0, 0.3333, 0.2429], ["H", 0.1667, 0.6667, 0.2672], ["H", 0.3333, 0.0, 0.2672], ["H", 0.1667, 0.1667, 0.2672], ["H", 0.3333, 0.5, 0.2672], ["H", 0.5, 0.8333, 0.2672], ["H", 0.5, 0.3333, 0.2672], ["H", 0.6667, 0.6667, 0.2672], ["H", 0.8333, 0.0, 0.2672], ["H", 0.6667, 0.1667, 0.2672], ["H", 0.8333, 0.5, 0.2672], ["H", 0.0, 0.8333, 0.2672], ["H", 0.0, 0.3333, 0.2672], ["O", 0.0066, 0.9956, 0.9625], ["O", 0.0356, 0.8467, 0.8962], ["Zr", 0.8262, 0.3561, 0.8757], ["O", 0.6625, 0.2988, 0.7162], ["O", 0.4611, 0.3731, 0.7752], ["O", 0.9642, 0.5711, 0.8492], ["Zr", 0.8765, 0.2059, 0.8146], ["O", 0.341, 0.0043, 0.9149], ["Zr", 0.1155, 0.4852, 0.9326], ["O", 0.1714, 0.8539, 0.7161], ["O", 0.3082, 0.6618, 0.6598], ["O", 0.5318, 0.7495, 0.8388], ["O", 0.5206, 0.1568, 0.7749], ["Zr", 0.4979, 0.3143, 0.6885], ["O", 0.8088, 0.4893, 0.9047], ["O", 0.8056, 0.0986, 0.7228], ["O", 0.1814, 0.8552, 0.6591], ["O", 0.9585, 0.3326, 0.9083], ["O", 0.9955, 0.5038, 0.7188], ["O", 0.5017, 0.3469, 0.9119], ["O", 0.3177, 0.6659, 0.9616], ["O", 0.835, 0.7584, 0.7797], ["O", 0.6558, 0.336, 0.9618], ["Zr", 0.0619, 0.4864, 0.7628], ["Sc", 0.533, 0.915, 0.8599], ["O", 0.6085, 0.9357, 0.7732], ["O", 0.0467, 0.8455, 0.8345], ["O", 0.1808, 0.6737, 0.9074], ["O", 0.6724, 0.8481, 0.9614], ["O", 0.6617, 0.4799, 0.8418], ["Zr", 0.349, 0.8316, 0.9321], ["O", 0.8265, 0.6486, 0.7213], ["O", 0.7717, 0.752, 0.8375], ["Sc", 0.9078, 0.8937, 0.8712], ["O", 0.189, 0.2115, 0.7776], ["O", 0.3334, 0.1711, 0.9615], ["O", 0.9103, 0.0467, 0.7908], ["O", 0.0059, 0.9975, 0.6598], ["O", 0.2983, 0.667, 0.7155], ["Sc", 0.6692, 0.6631, 0.6873], ["O", 0.9969, 0.4939, 0.6605], ["O", 0.8498, 0.2774, 0.7711], ["O", 0.0405, 0.0888, 0.8509], ["O", 0.7258, 0.0097, 0.8336], ["Zr", 0.0124, 0.8016, 0.7463], ["Zr", 0.5671, 0.5962, 0.8565], ["Zr", 0.5677, 0.307, 0.8125], ["Zr", 0.3144, 0.4399, 0.7921], ["O", 0.7307, 0.4694, 0.7866], ["Zr", 0.1275, 0.7591, 0.8682], ["O", 0.8663, 0.021, 0.8996], ["O", 0.1697, 0.9572, 0.7764], ["O", 0.6668, 0.3425, 0.6595], ["Sc", 0.1528, 0.0079, 0.688], ["O", 0.173, 0.3537, 0.9626], ["O", 0.09, 0.37, 0.7978], ["O", 0.8267, 0.6635, 0.9627], ["O", 0.1663, 0.348, 0.6609], ["Sc", 0.0556, 0.2279, 0.8859], ["O", 0.6705, 0.824, 0.6583], ["O", 0.3821, 0.4513, 0.8335], ["O", 0.5089, 0.9586, 0.7189], ["O", 0.3459, 0.1628, 0.8193], ["O", 0.825, 0.158, 0.9624], ["Zr", 0.5257, 0.1837, 0.9293], ["O", 0.6628, 0.1696, 0.9], ["Zr", 0.707, 0.8549, 0.8014], ["O", 0.2849, 0.5999, 0.772], ["O", 0.9654, 0.3011, 0.8535], ["Zr", 0.4709, 0.7619, 0.7464], ["Sc", 0.9954, 0.1452, 0.7469], ["O", 0.5503, 0.6586, 0.7762], ["Zr", 0.6771, 0.9812, 0.6873], ["O", 0.5001, 0.4949, 0.9614], ["Sc", 0.6573, 0.5604, 0.7559], ["Zr", 0.726, 0.0049, 0.9313], ["Zr", 0.8692, 0.6353, 0.815], ["Sc", 0.3213, 0.8337, 0.6885], ["O", 0.8109, 0.1407, 0.6594], ["O", 0.5283, 0.8764, 0.9063], ["O", 0.8238, 0.6469, 0.6605], ["Zr", 0.6934, 0.5436, 0.9302], ["O", 0.025, 0.992, 0.7275], ["O", 0.66, 0.6598, 0.8976], ["O", 0.3341, 0.1669, 0.659], ["O", 0.5026, 0.9796, 0.6602], ["O", 0.3361, 0.1667, 0.7162], ["Sc", 0.1383, 0.9787, 0.9337], ["Zr", 0.6671, 0.1529, 0.7453], ["O", 0.1175, 0.3561, 0.7307], ["O", 0.9984, 0.5009, 0.9646], ["Zr", 0.3215, 0.3381, 0.9324], ["O", 0.5485, 0.4856, 0.7151], ["O", 0.187, 0.8444, 0.9621], ["Zr", 0.1335, 0.0521, 0.8145], ["O", 0.6236, 0.7857, 0.7157], ["O", 0.2457, 0.4309, 0.9045], ["O", 0.5114, 0.0096, 0.961], ["O", 0.0152, 0.6431, 0.7779], ["Sc", 0.8436, 0.4934, 0.6912], ["O", 0.1753, 0.1595, 0.911], ["Zr", 0.1506, 0.4814, 0.6912], ["O", 0.3288, 0.8599, 0.8552], ["O", 0.5107, 0.4914, 0.6595], ["O", 0.7137, 0.2589, 0.8329], ["Zr", 0.3347, 0.1521, 0.7609]]}, "definitions": "The barrier for holes is the channel's valence edge less the insulator's, and that for electrons is the insulator's conduction edge less the channel's. By our own rule, the glass's valence edge passes over one filled level for every 20 anions, which in oxides usually puts it 0.2 to 0.7 eV under the highest, and with nitrogen can put it further. Its conduction edge passes over up to as many empty levels that are spread over fewer than ten atoms.", "run_times": ["r²SCAN and HSE06 on the channel's crystal (8 atoms): 8 s on 16 vCPUs (Intel Xeon).", "melt, quench and vibrations of the glass with PET-MAD, 6 runs (97 atoms): 780 to 2,124 s each on 4 vCPUs (AMD EPYC, Intel Xeon).", "r²SCAN relaxation of the glass in the DFT code, 6 runs (97 atoms): 97 to 454 s each on 16 vCPUs (Intel Xeon).", "levels of the glass in the DFT code, once with HSE06 and twice with dielectric-dependent PBE0, 6 runs (97 atoms): 196 to 343 s each on 16 vCPUs (AMD EPYC, Intel Xeon).", "melt and quench of the insulator on the channel with PET-MAD, 10 runs (274 atoms): 585 to 1,461 s each on 16 vCPUs (AMD EPYC, Intel Xeon).", "r²SCAN relaxation of the stack in the DFT code, 10 runs (370 atoms): 207 to 646 s each on 16 vCPUs (AMD EPYC, Intel Xeon)."]}